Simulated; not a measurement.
{"formula": "ZrIr", "space_group": "Pm-3m", "property": "relaxed structure and ground state", "method": {"name": "PBE0", "program": "dft", "in_general": "The crystal is relaxed with density functional theory in a plane-wave PAW code, using PBE0, a hybrid functional with a quarter of exact exchange, with spin. DFT starts from a learned potential's guess (PET-MAD or PET-OMat) where that lies near the starting structure, and from the starting structure too where the guess goes far. A few collinear magnetic orders are tried wherever a moment survives, and the relaxation keeps the starting symmetry unless such an order lowers it. All this is at 0 K, for perfectly ordered crystals, without zero-point energy, spin–orbit coupling, a Hubbard U or long-range dispersion forces. Here r²SCAN relaxes each crystal first and searches its magnetic orders. PBE0 then relaxes it again on a coarser k-mesh, and its energy is corrected to the usual mesh by the change that r²SCAN shows between the two. In HSE06, where we tested it, that leaves an error of about 2 meV per atom in an insulator, and up to 20 in a metal. Where both functionals give a crystal no moments and a gap of over 0.15 eV, and r²SCAN shows that the coarser mesh displaces its structure, that is corrected in the same way.", "caveats": ["In a magnetic alloy or element, PBE0 has several states of the d orbitals, and one of lower symmetry may lie below this one. In our tests in HSE06 one did in four of eight such metals, by 0.04 to 0.21 eV per atom."]}, "notes": ["In a magnetic alloy or element, PBE0 has several states of the d orbitals, and one of lower symmetry may lie below this one. In our tests in HSE06 one did in four of eight such metals, by 0.04 to 0.21 eV per atom.", "PBE0 began from r²SCAN's result, and ran on a coarser k-mesh. Its energy is corrected to the usual mesh by the change that r²SCAN shows between the two, which in a metal leaves it uncertain by 5 to 20 meV per atom."], "structure": {"cell": {"a": 3.289}, "sites": [["Zr", "1a", 0, 0, 0], ["Ir", "1b", 0.5, 0.5, 0.5]], "relaxed_in": "PBE0", "starting_structure": "a calculated one from the Materials Project", "before_relaxation": {"space_group": "Pm-3m", "cell": {"a": 3.317}, "sites": [["Zr", "1a", 0, 0, 0], ["Ir", "1b", 0.5, 0.5, 0.5]]}}, "values": {"volume_Å3_per_atom": 17.79, "density_g_per_cm3": 13.23, "formation_energy_eV_per_atom": -0.893, "band_gap_eV": 0.0, "magnetic_order": "ferromagnetic", "net_spin_moment_μB_per_formula_unit": 0.45, "largest_atomic_spin_moment_μB": 0.41}, "notes_on_the_results": {"notes": ["Relaxed ZrIr: space group Pm-3m, 2 atoms in the primitive cell, 17.79 Å³ per atom, 13.23 g/cm³", "Neighbours: Zr has 8 Ir at 2.85 Å and 6 Zr at 3.29 Å. Ir has 8 Zr at 2.85 Å and 6 Ir at 3.29 Å.", "Formation energy: −0.893 eV per atom, from hcp Zr (space group P6_3/mmc) and fcc Ir (space group Fm-3m).", "Magnetism: ferromagnetic, with a net moment of 0.45 μB per formula unit (μ₀M = 0.148 T). The moments within atomic spheres, whose radii are about 0.4 of each atom's shortest bond and so grow with it, are Ir 0.41 μB. r²SCAN gives smaller moments or none. These came from a start with parallel high spins in PBE0, which ended 15 meV per atom below its run from r²SCAN's state, before any atom moved. Opposed spins of that size weren't tried, so they may lie lower.", "r²SCAN had relaxed the crystal to 17.86 Å³ per atom.", "Band gap (PBE0): none, so it is a metal."]}, "run_times": {"this_calculation": ["The learned potential PET-MAD, first guess at the structure, which DFT may not use (2 atoms): 11 s on 4 vCPUs (Intel Xeon).", "r²SCAN single point, 17 runs: from 4 s (2 atoms, 256 k-points, spin-polarised) to 13 s (4 atoms, 1,024 k-points, spin-polarised, light settings) on 4 vCPUs (AMD EPYC), summing to 1.9 min.", "r²SCAN relaxation, 6 runs (2 atoms): from 5 s (2,916 k-points, 5 steps) to 27 s (5,488 k-points, spin-polarised, 5 steps) on 4 vCPUs (AMD EPYC), summing to 94 s.", "PBE0 single point, 3 runs (2 atoms, 1,372 k-points): from 60 s to 5.0 min (spin-polarised) on 16 vCPUs, summing to 7.0 min.", "PBE0 relaxation (2 atoms, 1,372 k-points, spin-polarised, 4 steps): 6.1 min on 16 vCPUs (AMD EPYC).", "Together these used 3.7 vCPU-hours."]}}